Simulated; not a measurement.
{"formula": "TiVFe", "space_group": "Amm2", "property": "altermagnetism and spin splitting", "method": {"name": "r²SCAN", "program": "dft", "known_error": "Its classing of a given order agreed with a second analysis for all 137 antiferromagnets in our tests, so it is as sure as the calculated order and structure."}, "notes": ["The remaining notes are on the crystal's structure and ground state.", "r²SCAN puts the magnetic metals Cr, Fe and Co too low in energy beside many of their compounds, so one that has been made can seem unstable, most of all where that element is among its competing phases.", "r²SCAN can give a metal moments that are too large, or that the real one lacks, and can choose the wrong order."], "structure": {"cell": {"a": 7.931, "b": 4.927, "c": 8.399}, "sites": [["Ti", "4c", 0.1913, 0, 0], ["Ti", "4c", 0.3181, 0, 0.3307], ["V", "4c", 0.2543, 0, 0.6606], ["V", "4d", 0, 0.2432, 0.2585], ["Fe", "2a", 0, 0, 0.5006], ["Fe", "2b", 0.5, 0, 0.8362], ["Fe", "4e", 0.5, 0.2425, 0.0792]], "relaxed_in": "r²SCAN", "starting_structure": "a guess, made by putting other elements into another crystal's structure, and relaxing or resizing it with learned potentials"}, "values": {"is_altermagnet": false, "largest_spin_moment_within_a_sphere_μB": 2.15}, "ground_state": {"method": "r²SCAN", "program": "dft", "energy_above_hull_meV_per_atom": 35, "magnetic_order": "antiferromagnetic"}, "notes_on_the_results": {"notes": ["In the calculated order, spins are parallel out to 2.39 Å, and opposed in all of the Fe3–V1 pairs at 2.42 Å and in all of the Fe2–V1 pairs at 2.44 Å. An element's sites are numbered as they come in the structure. The real crystal's pattern can be another.", "It isn't an altermagnet, since a translation takes one spin's atoms to the other's, which makes the two spins' bands the same at every k-point. None of the orders that were searched is one."]}}